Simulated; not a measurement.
{"film": "hydrogenated amorphous carbon (a-C:H) with 36% H", "gas": "CO₂", "method": "Plane-wave PAW DFT in VASP 6.6.1, at Γ, in fixed periodic cells with one neutral molecule or atom of the gas. The learned potential PET-MAD-S 1.6, with D3, proposed the sites and paths, and chose the optimiser's steps. Any structure here was then relaxed on r²SCAN+rVV10's own forces, with a cutoff of 400 eV and VASP's standard PAW datasets for most non-metals. Those settings also gave the vibrations, and leave multiple bonds such as N₂'s about 1% too long. Energies are single points at those structures, with more accurate datasets and a cutoff of 600 eV, in r²SCAN+rVV10, rev-vdW-DF2, PBE0-D3(BJ) and r²SCAN. The last lacks long-range dispersion, and any of them may prefer another site or path than the first's. Spin is assumed to be absent. Energies have no zero-point or thermal term, unless they say so.", "cells": "The film is modelled by 5 periodic cells, with no surface, which were chosen from 12 for a low energy and a wide gap. Each was built from chosen groups, with no dangling bond, by Wooten, Winer and Weaire's bond switching on our own rough springs, at a chosen 1.75 g/cm³, so its chemistry is assumed, and a deposited film has more defects. The learned potential PET-MAD-S 1.6 then relaxed each, with or without a brief anneal, and kept whichever of 20 or more local disturbances lowered it, and r²SCAN+rVV10 relaxed it to zero stress. This case tried 5 of them, with their atoms relaxed again in VASP.", "check_against_measurements": "This case has no verdict of its own. r²SCAN+rVV10's medians, with zero-point energy, were compared with measurements by marks that were set beforehand. Plain, melt-quenched amorphous SiO₂ passes, against silica glass. For He, Ne, H₂, O₂, Ar and N₂ the barriers to diffusion are off by 0.11 eV (14%) on average, and the permeabilities, at 200 to 1,000 °C, by a factor of 5. With Kr too, the permeabilities' activation energies are off by 0.16 eV (19%). Ar's barriers are too high, and O₂'s and N₂'s too low. SiO₂ of ordinary density that was built by bond switching is too open: its permeabilities are about 30 times too high, and their activation energies just miss their mark of 25%. A looser set of four barriers to diffusion, whose real films may differ from these cells, is off by 44%, and misses its mark of 35%. He's in amorphous ZrSiO₄ is within 1%, and water's is too low by under 10% in SiO₂ and by about a quarter in porous SiCOH, but H₂'s in hydrogenated carbon is six times too high. Against membranes that probably have pores or defects, with no mark, the activation energies of He and H₂ in SiC:H are six to eight times too high, and in the most methylated SiCOH, He's is about 20% too high and CO₂'s a third of the measured one. So a deposited film may pass a gas far more easily than these cells do.", "known_errors": "These are of the barrier to permeation in r²SCAN+rVV10, with percentages of the values' mean size. A case's cells scatter by 0.42 eV (37%) on average, as a standard deviation, so a median of five is itself rough. In cells of 22 films, nearly all of light elements, eight k-points or single points in a second code (our DFT code) each moved it by under 0.01 eV (under 1%) on average. Relaxing at the final settings moved it by 0.02 eV (1%), mostly through one cell that fell by a fifth. In the learned potential, eight copies of the cell with one molecule lowered it by 0.04 eV (3%) on average, and by up to 0.12 eV, in the 20 that converged. A harder search from another seed gave the same value, to 0.03 eV, in 24 of 28 cells, a lower one in two, a higher one in one, and no path in one. ", "film_alone": {"atoms_in_a_cell": {"C": 96, "H": 54}, "density_g_per_cm3": 1.79, "median_gap_at_Γ_eV": {"r²SCAN+rVV10": 2.04, "rev-vdW-DF2": 1.89, "PBE0-D3(BJ)": 3.52, "r²SCAN": 2.05}}, "definitions": "A cell's path is the lowest that was found on which the gas can go on without end, in any one direction, through the periodic film. A window is a narrow place between two voids, and a top is a maximum of the energy along a path. The barrier to permeation is the highest top's energy minus the free gas's, and is negative where the whole path lies below that. The barrier to diffusion is that top's energy minus the cell's lowest site's, for a gas that has come to equilibrium among the sites. The gas has to stay whole, with no new covalent bond, though it may bind to a metal's ion, and H₂O, NH₃, HF and H₂ to any cation. Nothing here includes pinholes, cracks, grain boundaries, pores wider than a cell or transport after a reaction, any of which can carry far more in a real film. The potential searched the windows, dropping any hop in which the gas reacts, and it alone shows that a path joins up. DFT converged those of its tops that could be the highest, and their rivals, and then relaxed to both sides of the highest. A ring is a loop of the film's bonds at that top. The gas is followed in straight lines from the top to the minima on both sides, and may cross the smallest ring well before or after the top, which counts only if that ring is still whole. A larger ring is also named if one was found around the gas at the top. A top's lowest vibration is taken for the one along the path, and is left out. The gas's vibrations are harmonic, with the film held. One whose force constant is negative or under 0.05 eV/Å² is listed as soft, and is raised to that wherever it's used. The film's strain energy is that of its atoms as they stand, with the gas taken away, minus the relaxed film's. Two of the film's atoms count as bonded up to 0.33 Å beyond their covalent radii's sum, but not a metal to a metal, Si or Ge, nor two cations that only share an edge. A bond is listed as broken or made only if their distance also changes by more than 0.5 Å.", "cells_with_a_value": 5, "doubts": ["Some of these results are doubtful; see the notes after them."], "median_barrier_to_permeation_eV": {"r²SCAN+rVV10": 1.83, "rev-vdW-DF2": 1.96, "PBE0-D3(BJ)": 1.9, "r²SCAN": 2.25}, "methods_with_dispersion_agree_on_that": {"on_the_sign": true, "spread_eV": 0.13, "as_a_percent_of_r²SCAN+rVV10's": 7}, "median_barrier_to_diffusion_eV": {"r²SCAN+rVV10": 1.9, "rev-vdW-DF2": 1.96, "PBE0-D3(BJ)": 1.78, "r²SCAN": 1.84}, "r²SCAN+rVV10's_medians_with_the_gas's_zero-point_energy_eV": {"permeation": 1.88, "diffusion": 1.9}, "rough_permeability": {"about": "By transition-state theory at each cell's highest top alone: (kT/h) × (q_top/q_gas) × exp(−E/kT) × L²/(3V) ÷ RT. E is the barrier to permeation with no zero-point energy, L the path's repeat and V the cell's volume. q_top is the partition function of the gas's vibrations there, less the lowest, and q_gas the free ideal gas's in a unit volume, both from the bottoms of their wells. Every method takes r²SCAN+rVV10's vibrations. For a dilute gas, the flux through a film is this times the difference in pressure, divided by the thickness. It leaves out other paths and tops, tunnelling, the film's own motion and any change in the film on heating. It's therefore uncertain by a power of ten at best, and by many where the barrier is high, the film is cold or the cells differ. At 25 °C the median cell's lowest site would be half full at about 1e4 Pa, above which the gas isn't dilute and this may not hold.", "median_log10_of_mol_per_m_s_Pa": {"25 °C": {"r²SCAN+rVV10": -48.0, "rev-vdW-DF2": -50.2, "PBE0-D3(BJ)": -49.1, "r²SCAN": -55.0}, "200 °C": {"r²SCAN+rVV10": -36.3, "rev-vdW-DF2": -37.7, "PBE0-D3(BJ)": -37.0, "r²SCAN": -40.7}, "400 °C": {"r²SCAN+rVV10": -30.3, "rev-vdW-DF2": -31.2, "PBE0-D3(BJ)": -30.8, "r²SCAN": -33.4}}, "r²SCAN+rVV10's_in_each_cell": {"25 °C": [-48.0, -31.0, -52.9, -49.9, -35.5], "200 °C": [-36.3, -25.4, -39.4, -37.2, -28.3], "400 °C": [-30.3, -22.5, -32.5, -30.7, -24.6]}}, "by_cell": {"cell 1": {"search": "The potential tried 71 windows and relaxed 16 hops among 11 sites, in 18,313 force calls. The path repeats after 10.3 Å. DFT was run at 2 of its 6 tops, and at 0 of rival paths.", "highest_top": {"energy_above_the_free_gas_eV": {"r²SCAN+rVV10": 1.83, "rev-vdW-DF2": 1.96, "PBE0-D3(BJ)": 1.9, "r²SCAN": 2.25}, "r²SCAN+rVV10": {"it_is": "a converged saddle", "zero-point_energy_above_the_free_gas's_eV": 0.05, "gas's_wavenumbers_per_cm": [200, 220, 230, 330, 530, 580, 1340, 2390], "gas's_bonds_Å": [1.165, 1.172], "nearest_contacts_Å": "O···H 1.98, C···H 2.01, O···H 2.03, O···H 2.17, O···H 2.23, C···H 2.28", "gas's_Bader_charge": -0.08, "from_its_centre_to_the_untouched_film's_nearest_atom_Å": 1.46, "film's_largest_move_Å": "H 0.70", "film's_strain_energy_eV": 0.85, "film's_bonds_changed": "none", "gas's_atoms_from_its_centre_Å": "C 0.01 -0.02 -0.03; O -0.74 -0.84 0.33; O 0.73 0.85 -0.31", "film's_atoms_within_4_Å_of_that_centre": "H 1.39 -0.99 1.06; H 0.55 1.37 1.60; H -1.80 0.35 -1.36; H -1.61 0.28 1.78; H -0.51 2.43 0.52; C -1.25 1.05 -1.99; C 2.39 -0.58 0.98; C -0.09 0.58 -2.73; C 0.30 -1.87 -2.15; C 1.25 -2.26 -1.28; H -0.22 -1.33 2.56; C 0.55 -0.63 -2.87; H -2.71 -1.54 -0.43; C 0.72 1.65 2.63; C 3.10 -0.90 -0.10; C -1.75 1.06 2.52; H 1.05 -3.12 -0.66; C -1.48 2.37 -1.86; C -1.43 2.97 0.69; H 1.31 -2.75 1.56; C 2.68 -1.79 -1.28; H 1.11 3.29 -0.63; C 2.86 0.08 2.23; C -0.49 1.16 3.47; C -2.14 2.38 1.90; C -2.23 3.00 -0.67; C 0.70 1.58 -3.39; H 0.63 2.74 2.62; C 0.23 -1.99 3.30; C 2.21 1.35 2.90; C -0.77 -2.80 -2.69"}}, "barrier_to_diffusion_eV": {"r²SCAN+rVV10": 2.13, "rev-vdW-DF2": 2.1, "PBE0-D3(BJ)": 2.06, "r²SCAN": 2.16}, "the_step_across_that_top_in_r²SCAN+rVV10": {"gas's_move_Å": 4.4, "film's_largest_move_Å": 1.2, "smallest_ring_found_that_the_gas_passes_through": "C₁₇", "top_above_the_minima_on_its_two_sides,_at_the_relaxations'_settings_eV": [1.57, 0.17]}}, "cell 2": {"search": "The potential tried 71 windows and relaxed 23 hops among 12 sites, in 23,558 force calls. The path repeats after 10.4 Å. DFT was run at 2 of its 4 tops, and at 0 of rival paths.", "highest_top": {"energy_above_the_free_gas_eV": {"r²SCAN+rVV10": 0.85, "rev-vdW-DF2": 1.06, "PBE0-D3(BJ)": 0.88, "r²SCAN": 1.21}, "r²SCAN+rVV10": {"it_is": "a converged saddle", "zero-point_energy_above_the_free_gas's_eV": 0.04, "gas's_wavenumbers_per_cm": [110, 160, 200, 350, 530, 610, 1350, 2410], "gas's_bonds_Å": [1.163, 1.172], "nearest_contacts_Å": "O···H 1.91, O···H 2.04, O···H 2.11, O···H 2.17, O···H 2.36, C···H 2.38", "gas's_Bader_charge": -0.07, "from_its_centre_to_the_untouched_film's_nearest_atom_Å": 2.03, "film's_largest_move_Å": "H 0.37", "film's_strain_energy_eV": 0.33, "film's_bonds_changed": "none", "gas's_atoms_from_its_centre_Å": "C -0.02 0.02 0.02; O 0.05 -0.75 0.89; O -0.03 0.74 -0.91", "film's_atoms_within_4_Å_of_that_centre": "H 0.07 -1.61 -1.72; H 0.33 -2.35 -0.10; H -1.92 -0.16 -1.48; H 1.53 1.71 0.81; C -1.02 1.50 1.85; H 1.96 -1.22 1.42; C 0.42 -2.49 -1.17; H 2.05 -0.67 -1.79; C -2.06 0.65 1.95; H -1.12 2.41 1.26; C 0.31 1.32 2.62; H 0.91 2.63 -0.98; C 1.66 1.58 1.89; H 0.31 0.28 3.00; H -1.90 -0.26 2.52; H 2.33 0.73 2.03; H -2.92 1.57 -0.50; C -2.77 -0.81 -1.72; C 2.68 -1.57 -1.76; C -2.55 -2.27 -1.21; C 2.59 -2.07 1.65; C 1.83 -2.81 -1.59; H -1.43 3.15 -1.37; H 3.70 -0.58 -0.11; H -1.46 1.34 -3.19; H 0.57 1.72 -3.35; C -3.75 0.99 -0.05; C -3.51 0.85 1.48"}}, "barrier_to_diffusion_eV": {"r²SCAN+rVV10": 1.36, "rev-vdW-DF2": 1.47, "PBE0-D3(BJ)": 1.26, "r²SCAN": 1.34}, "the_step_across_that_top_in_r²SCAN+rVV10": {"gas's_move_Å": 2.1, "film's_largest_move_Å": 0.8, "smallest_ring_found_that_the_gas_passes_through": "C₂₄", "top_above_the_minima_on_its_two_sides,_at_the_relaxations'_settings_eV": [0.11, 0.21]}}, "cell 3": {"search": "The potential tried 71 windows and relaxed 12 hops among 8 sites, in 17,932 force calls. The path repeats after 10.3 Å. DFT was run at 1 of its 1 tops, and at 0 of rival paths.", "highest_top": {"energy_above_the_free_gas_eV": {"r²SCAN+rVV10": 2.12, "rev-vdW-DF2": 2.29, "PBE0-D3(BJ)": 2.18, "r²SCAN": 2.51}, "r²SCAN+rVV10": {"it_is": "a converged saddle", "zero-point_energy_above_the_free_gas's_eV": 0.05, "gas's_wavenumbers_per_cm": [190, 240, 300, 350, 490, 590, 1310, 2360], "gas's_bonds_Å": [1.169, 1.174], "nearest_contacts_Å": "C···H 1.78, O···H 1.99, C···H 2.03, O···H 2.11, O···H 2.15, C···C 2.51", "gas's_Bader_charge": -0.08, "from_its_centre_to_the_untouched_film's_nearest_atom_Å": 1.74, "film's_largest_move_Å": "H 0.89", "film's_strain_energy_eV": 0.8, "film's_bonds_changed": "none", "gas's_atoms_from_its_centre_Å": "C 0.01 -0.01 -0.03; O 1.13 0.23 0.19; O -1.14 -0.22 -0.16", "film's_atoms_within_4_Å_of_that_centre": "H -0.09 -1.73 0.43; H -0.24 1.41 1.39; H 0.55 -0.70 2.04; C -0.50 2.29 0.83; C 0.45 1.94 -1.57; C -0.35 2.48 -0.49; H 2.15 -1.35 -0.47; C 0.54 -2.59 0.45; H -1.63 0.54 -2.08; H 0.18 -1.81 -2.04; C 0.33 1.11 -2.61; C 1.69 -2.33 -0.56; H -0.63 0.70 2.84; C -0.92 0.32 -2.88; H -0.79 -0.76 -2.90; C 1.13 -1.44 2.58; H -1.34 -2.22 1.90; C 0.93 -2.58 -1.86; C 0.73 -2.81 1.93; H -1.40 -3.21 -0.34; C -0.42 -3.67 -0.14; C 1.56 2.95 -1.74; H 2.45 2.61 -1.19; H -3.39 0.23 1.74; H 3.15 -1.26 1.78; H 2.62 0.02 2.83; C 2.58 -1.06 2.69; C -0.72 -2.92 2.48; C -1.42 0.68 3.60; C -0.84 3.48 1.64; H 2.35 0.78 -3.08; H 2.48 -3.06 -0.52"}}, "barrier_to_diffusion_eV": {"r²SCAN+rVV10": 2.57, "rev-vdW-DF2": 2.66, "PBE0-D3(BJ)": 2.54, "r²SCAN": 2.61}, "the_step_across_that_top_in_r²SCAN+rVV10": {"gas's_move_Å": 10.3, "film's_largest_move_Å": 0.0, "smallest_ring_found_that_the_gas_passes_through": "C₂₆", "top_above_the_minima_on_its_two_sides,_at_the_relaxations'_settings_eV": [2.59, 2.59]}}, "cell 4": {"search": "The potential tried 71 windows and relaxed 34 hops among 16 sites, in 25,742 force calls. The path repeats after 14.4 Å. DFT was run at 2 of its 6 tops, and at 4 of rival paths. It found a dip beside the highest, and so searched on beyond that.", "highest_top": {"energy_above_the_free_gas_eV": {"r²SCAN+rVV10": 1.97, "rev-vdW-DF2": 2.16, "PBE0-D3(BJ)": 2.01, "r²SCAN": 2.38}, "r²SCAN+rVV10": {"it_is": "a converged saddle", "zero-point_energy_above_the_free_gas's_eV": 0.04, "gas's_wavenumbers_per_cm": [110, 190, 230, 380, 510, 550, 1360, 2440], "gas's_bonds_Å": [1.161, 1.167], "nearest_contacts_Å": "O···H 1.83, O···H 1.88, C···H 1.99, C···H 2.11, O···H 2.20, O···H 2.27", "gas's_Bader_charge": -0.08, "from_its_centre_to_the_untouched_film's_nearest_atom_Å": 1.52, "film's_largest_move_Å": "H 0.68", "film's_strain_energy_eV": 0.69, "film's_bonds_changed": "none", "gas's_atoms_from_its_centre_Å": "C 0.00 0.00 0.01; O 0.83 -0.78 0.26; O -0.83 0.77 -0.26", "film's_atoms_within_4_Å_of_that_centre": "H 0.93 1.40 1.07; H 0.53 -0.19 -2.03; H -0.14 -1.01 1.84; H -1.93 -1.01 -1.12; H 1.62 -1.35 -1.28; C -1.11 -0.70 2.17; H -1.22 -2.32 0.19; C 1.24 1.62 2.08; H 1.72 -0.38 2.33; C 0.26 -0.11 -3.07; H 0.35 1.51 2.69; C -2.22 -1.32 1.76; H -2.03 2.21 0.89; H 2.87 1.28 -0.07; H 1.12 2.79 -1.31; C 0.16 3.18 -0.97; C 2.64 -1.68 -1.22; C -2.10 -2.49 0.83; C 2.25 0.56 2.54; H -0.58 -2.01 -2.74; C -2.81 -1.06 -1.76; C -2.63 1.48 -1.78; C -1.19 0.04 3.45; C 3.63 0.55 0.25; C -0.84 -1.19 -3.42; C 0.01 3.72 0.25; C 3.62 -0.75 -0.55; H 2.61 -2.62 -0.65; C 0.08 1.30 -3.53; H -1.22 1.14 3.38; H 0.54 -1.19 3.59; C -1.01 3.18 -1.89; H -3.86 -0.06 0.38; C -2.40 2.85 -1.17; C -2.43 3.09 0.37; C -3.59 0.32 -1.62; C -2.15 1.43 -3.03"}}, "barrier_to_diffusion_eV": {"r²SCAN+rVV10": 1.9, "rev-vdW-DF2": 1.96, "PBE0-D3(BJ)": 1.78, "r²SCAN": 1.84}, "the_step_across_that_top_in_r²SCAN+rVV10": {"gas's_move_Å": 5.6, "film's_largest_move_Å": 0.6, "smallest_ring_found_that_the_gas_passes_through": "C₁₇", "larger_ring_found_around_the_gas_at_the_top": "C₂₃", "top_above_the_minima_on_its_two_sides,_at_the_relaxations'_settings_eV": [0.27, 1.93]}}, "cell 5": {"search": "The potential tried 71 windows and relaxed 22 hops among 14 sites, in 18,368 force calls. The path repeats after 10.6 Å. DFT was run at 3 of its 7 tops, and at 0 of rival paths.", "highest_top": {"energy_above_the_free_gas_eV": {"r²SCAN+rVV10": 1.1, "rev-vdW-DF2": 1.25, "PBE0-D3(BJ)": 1.18, "r²SCAN": 1.51}, "r²SCAN+rVV10": {"it_is": "a converged saddle", "zero-point_energy_above_the_free_gas's_eV": 0.04, "gas's_wavenumbers_per_cm": [140, 180, 200, 340, 570, 600, 1350, 2400], "gas's_bonds_Å": [1.166, 1.169], "nearest_contacts_Å": "O···H 1.90, C···H 1.99, O···H 2.23, C···H 2.36, O···C 2.54, O···C 2.69", "gas's_Bader_charge": -0.07, "from_its_centre_to_the_untouched_film's_nearest_atom_Å": 1.79, "film's_largest_move_Å": "H 0.31", "film's_strain_energy_eV": 0.36, "film's_bonds_changed": "none", "gas's_atoms_from_its_centre_Å": "C 0.01 -0.02 0.00; O 1.03 0.54 -0.07; O -1.04 -0.52 0.06", "film's_atoms_within_4_Å_of_that_centre": "H -0.60 1.70 0.78; H -0.70 1.30 -1.83; H -1.67 -0.12 -1.68; C -0.25 -1.43 2.30; C -1.23 0.54 -2.40; H 2.54 -1.09 0.09; C 0.71 -0.40 2.66; C -1.34 2.05 1.50; H -0.05 -2.15 -1.94; C 0.14 -2.50 1.54; H -2.32 1.84 1.05; C 1.41 0.16 -2.86; C -0.18 -0.36 -3.21; C 2.61 -2.00 -0.50; C -0.60 -1.74 -2.78; C 0.28 0.96 3.19; C -1.18 1.42 2.91; H 0.99 1.71 2.82; C -1.63 -1.28 2.78; C 2.02 -0.76 2.72; H -1.19 -3.31 -0.95; H -0.44 3.17 -1.77; C -0.98 -3.37 1.18; C 1.64 1.50 -2.97; C 1.55 -3.01 1.62; C 2.74 -1.87 -1.85; C 2.68 -0.66 -2.67; C -2.01 0.11 3.33; C -1.56 -3.64 0.00; H 3.74 1.34 0.32"}}, "barrier_to_diffusion_eV": {"r²SCAN+rVV10": 1.62, "rev-vdW-DF2": 1.71, "PBE0-D3(BJ)": 1.6, "r²SCAN": 1.66}, "the_step_across_that_top_in_r²SCAN+rVV10": {"gas's_move_Å": 2.2, "film's_largest_move_Å": 0.6, "top_above_the_minima_on_its_two_sides,_at_the_relaxations'_settings_eV": [0.63, 0.33]}}}, "notes_on_the_results": {"doubts": ["The gas broke up or bonded to the film in 65 of the learned potential's 844 relaxations to a site. Those runs are left out. Many starts force it into tight places, so that share isn't a likelihood. Such a reaction could hold it more tightly, or carry it through in another form. A path also has to go round any hop in which it reacts, which can make the barrier far higher."]}, "run_times": ["r²SCAN+rVV10 relaxation and vibrations of the free gas, in VASP (3 atoms): 608 s on 16 vCPUs (Intel Xeon).", "single points in r²SCAN+rVV10, then rev-vdW-DF2, then r²SCAN, then PBE0-D3(BJ), in VASP, 16 runs (3 to 153 atoms): 222 to 1,384 s each on 16 vCPUs (AMD EPYC, Intel Xeon).", "r²SCAN+rVV10 relaxation of the film alone, in VASP, 7 runs (150 atoms): 154 to 353 s each on 16 vCPUs (AMD EPYC).", "the search for sites and paths with the learned potential PET-MAD-S 1.6, 5 runs (153 atoms): 3,960 to 7,346 s each on 16 vCPUs (AMD EPYC).", "r²SCAN+rVV10 relaxation of the gas at a site, in VASP, 10 runs (153 atoms): 177 to 571 s each on 16 vCPUs (AMD EPYC, Intel Xeon).", "r²SCAN+rVV10 search for the saddle at a top, in VASP, 15 runs (153 atoms): 339 to 1,148 s each on 16 vCPUs (AMD EPYC, Intel Xeon).", "r²SCAN+rVV10 relaxations from both sides of the highest top, in VASP, 5 runs (153 atoms): 775 to 3,328 s each on 16 vCPUs (AMD EPYC, Intel Xeon).", "single points in r²SCAN+rVV10, in VASP, 10 runs (150 atoms): 167 to 353 s each on 16 vCPUs (AMD EPYC, Intel Xeon).", "r²SCAN+rVV10 vibrations of the gas in the held film, in VASP, 10 runs (153 atoms): 724 to 1,346 s each on 16 vCPUs (AMD EPYC, Intel Xeon)."]}